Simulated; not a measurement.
{"formula": "Y3NiGa3Sn2", "space_group": "P-62m", "property": "orbital make-up of the electronic states", "method": {"name": "r²SCAN, with Löwdin's projections of the states", "program": "our DFT code", "known_error": "In our tests on 61 crystals, our DFT code and VASP agreed within 0.05 eV on a centre and 1 point on a share nine times in ten, but another choice of orbitals often changes a share by 10 to 60% of itself, and typically moves a centre by 0.1 eV, or by 0.3 for an early metal's d and 0.7 for a metal's p."}, "notes": ["Our DFT code projects the states on free atoms' orbitals, made orthogonal by Löwdin's method, and our own script averages over energy, so counts and shares are approximate.", "A shell's centre is the mean energy of the middle 80% of its filled states, over all its element's atoms, and its marks are the means around their 10% and 90% points. Its count includes its share of the bonds, so a formally empty shell has one too.", "Energies are from the Fermi level, and states are counted down to −12 eV, or −17 for Y 4d, Ga 4s, Ga 4p, Sn 5s and Sn 5p. A shell may have gaps between its marks, so its centre is a mean and needn't be a level. Weight in a distant band can pull a mark far out, and the centre too.", "Densities of states are of both spins, and are converged to about 5%, except beside narrow peaks and in dips. Those at the Fermi level are averaged over about 0.1 eV, so beside a steep edge they take in its tail.", "The rest of the states lies in shells that aren't named, such as most elements' outer s, or in no orbital, as between the atoms. Most metals' empty p shells aren't projected on, so their neighbours' counts and shares take in part of that weight.", "The d shell of Y is wide enough to take in part of the neighbours' states, so its weight in the filled states and at the Fermi level can be too high.", "These states are calculated without spin–orbit coupling, which would split Sn 5p."], "structure": {"cell": {"a": 7.264, "c": 4.251}, "sites": [["Y", "3f", 0.3757, 0, 0], ["Ni", "1a", 0, 0, 0], ["Ga", "3g", 0.7829, 0, 0.5], ["Sn", "2d", "1/3", "2/3", 0.5]], "relaxed_in": "r²SCAN", "starting_structure": "a calculated one from the Alexandria database"}, "values": {"filled_shells": {"Y 4d": {"electrons_per_atom": 2.1, "centre_eV": -2.48, "lower_mark_eV": -7.0, "upper_mark_eV": -0.5}, "Ni 3d": {"electrons_per_atom": 8.8, "centre_eV": -2.12, "lower_mark_eV": -2.9, "upper_mark_eV": -1.1}, "Ga 4s": {"electrons_per_atom": 1.1, "centre_eV": -6.62, "lower_mark_eV": -9.6, "upper_mark_eV": -2.1}, "Ga 4p": {"electrons_per_atom": 2.2, "centre_eV": -3.43, "lower_mark_eV": -8.0, "upper_mark_eV": -1.1}, "Sn 5s": {"electrons_per_atom": 1.3, "centre_eV": -7.85, "lower_mark_eV": -9.5, "upper_mark_eV": -4.1}, "Sn 5p": {"electrons_per_atom": 2.9, "centre_eV": -2.69, "lower_mark_eV": -6.0, "upper_mark_eV": -1.0}}, "states_at_the_fermi_level_per_eV_per_atom": 0.53, "mean_states_per_eV_per_atom_in_ranges_from_the_fermi_level": {"−1.5 to 0 eV": 0.49, "−0.3 to 0 eV": 0.47, "0 to 0.3 eV": 0.46, "0 to 1.5 eV": 0.47}, "shares_at_the_fermi_level_percent": {"Y 4d": 42, "Ni 3d": 21, "Ga 4p": 14, "Sn 5p": 12, "Ga 4s": 6, "Sn 5s": 1, "the rest": 4}, "states_at_the_fermi_level_per_eV_per_atom_of_its_element": {"Y 4d": 0.66, "Ni 3d": 0.98, "Ga 4s": 0.096, "Ga 4p": 0.22, "Sn 5s": 0.026, "Sn 5p": 0.29}}, "ground_state": {"method": "r²SCAN", "program": "our DFT code", "energy_above_hull_meV_per_atom": 75, "magnetic_order": "none"}, "notes_on_the_results": {"notes": ["Within 1.5 eV of the Fermi level the density of states, per eV and atom and averaged over about 0.1 eV, is highest (1.02) at −1.40 eV. Within 1.5 eV of the Fermi level it is lowest (0.23) at −0.60 eV."]}, "run_times": {"this_property": ["Our DFT code, r²SCAN single point with density of states (9 atoms, 288 k-points, 1,936-point k-mesh for the density of states): 25 s on 16 vCPUs (AMD EPYC)."]}}